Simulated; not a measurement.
{"what": "The least recoil energy that knocks Ga off a surface, as in sputtering and in the ion step of plasma atomic layer etching", "surface": "bare In₀.₅Ga₀.₅As(110)", "kick": "It's given to the Ga atom, 25° from the outward normal, towards one azimuth that was drawn at random from those with no atom straight ahead.", "series": "Other records change the material, its ending, the modifier, its coverage, the kicked atoms or the angle.", "method": "Born–Oppenheimer molecular dynamics in plane-wave PAW DFT, with r²SCAN in VASP, a cutoff of 400 eV and no dipole correction. It has a shifted 2×2 mesh, Gaussian smearing of 0.08 eV, whose free energy it follows, and the PAW files As, Ga_d and In_d.", "search": "The kicked atoms are given one common velocity, and the rest start still, at 0 K. Velocity Verlet moves them on VASP's forces, with no thermostat and a time step that keeps each move under about 0.1 Å. As bonds stretch, the electrons are solved again from spin-polarised starts, and a lower state is taken. A trial near the threshold then goes back to about where that state became the lower. The energy that it still gains is added to the outward motion of the kicked atoms and their ligands. A trial ends once the leading atom has turned back, or has come clear, with whatever it carries, by 2.5 Å more than the covalent radii's sum and at least 4 Å, or by 0.8 Å less once it's over the whole slab and pulled by under 0.2 eV/Å. One that does neither in 1.6 ps or 700 steps, or that nears the slab's next image, counts as not leaving. One that is clear counts as leaving if it has energy to spare. That is its kinetic energy along the normal, less the binding that remains and the numerical drift of the total energy, of which a hot molecule, or one with atoms that weren't kicked, is charged only its rise's share. The binding comes from the slab and the fragment calculated apart, each neutral and as it stands. Kicks are tried until one that takes it off and one that doesn't lie within 6%. That assumes that a stronger kick never does less, which can fail where the atom runs into others or can take them with it. Where that seemed likely, a weaker kick was tried too.", "limits": "This is one site and one direction, and counts only the first flight. What leaves is taken to be neutral, and the electrons stay in their lowest state that was found. Their total spin is free to change, which a real flight may be too quick for, and would then cost more. There are no vibrations, which would spread the threshold, and no spin–orbit coupling, which would lower it for a heavy open-shell atom. It isn't the ion energy at which sputtering begins, since an ion passes on only part of its energy, and that has to be turned outwards.", "check_against_measurements": "Three thresholds in r²SCAN were checked against electron-beam damage. A threshold's largest part is the energy to free an atom, which was checked by 24 elements' cohesive energies, without zero-point or spin–orbit terms. In r²SCAN those are a mean of 0.36 eV (6%) off, and the differences between elements 0.51 eV (25%), of which 94% have the right sign. The three thresholds meet the marks that were set beforehand, and those differences miss theirs, of 20%. Neither check has a surface of this sort, so it's unchecked.", "slab": "Ga₁₅In₁₅As₃₀, over 146 Å². The slab was cut from the bulk crystal, with 5 atomic layers and a bare, relaxed back. The lowest 2 are held. The alloy is modelled as ordered, with alternate cube planes of In and Ga, so that the two alternate along the face's chains. Its lattice is r²SCAN+rVV10's, from our DFT code. Its free atoms were relaxed in r²SCAN in VASP, to a largest force of 0.04 eV/Å.", "threshold_in_r²SCAN": {"eV": 6.93, "between_eV": [6.661, 7.027], "found": "where the spare energy vanishes, by interpolation", "the_Ga_leaves_just_above_it_as": "Ga", "ratio_to_the_frozen_removal_energy": 1.18, "note": "After a kick of 6.661 eV, Ga comes clear, but too slowly along the normal to get away. It then still has 0.7 eV of sideways motion, and wasn't followed further, so it might bounce off, and a kick under this threshold remove it in the end."}, "the_kicked_atoms": {"about": "In r²SCAN, before the kick. Bonds are judged by distance, up to 1.25 times the covalent radii's sum, but none is counted between a compound's cations, and only one for an H on a non-metal. Bader's charges scatter by about 0.1 e between like atoms.", "kicked_mass_Da": 69.7, "depth_of_the_Ga_under_the_highest_atom_Å": 0.84, "bonds_to_the_rest_Å": {"Ga–As": [2.43, 2.43, 2.44]}, "Bader_charges_e": {"the_kicked_Ga": 0.64, "mean_of_the_atoms_that_hold_it": {"As": -0.67}}, "the_slab's_gap_on_these_k_points_eV": 1.65}, "frozen_removal_energy": {"about": "The energy to take the kicked atoms far away with every atom frozen, theirs and the slab's, as single points on the r²SCAN structure. The slab and the free atoms are each neutral, and each the lowest that a few starting spins led to. The other methods start from r²SCAN's electronic states, and only rVV10 has long-range dispersion. Nothing relaxes, so it's more than a desorption energy.", "eV": {"r²SCAN": 5.85, "r²SCAN+rVV10": 6.04, "PBEsol": 6.08, "RPBE": 4.95, "HSE06": 5.82}, "the_methods": "agree that it costs energy", "spread_eV": 1.12, "spread_%_of_r²SCAN's": 19.2, "moments_in_r²SCAN_μB": {"free Ga": 1, "the slab that is left": 1.0}}, "trials_in_r²SCAN": [{"kick_eV": 6.661, "outcome": "Ga comes clear, but would fall back", "after_fs": 256, "steps_calculated": 82, "highest_rise_Å": 5.31, "kinetic_energy_along_the_normal_eV": 0.41, "binding_that_remains_eV": 0.58, "spare_eV": -0.19, "gained_by_changes_of_spin_state_eV": 0.05, "drift_of_the_total_energy_%_of_the_kick": 0.2}, {"kick_eV": 7.027, "outcome": "Ga leaves", "after_fs": 225, "steps_calculated": 72, "highest_rise_Å": 5.31, "kinetic_energy_along_the_normal_eV": 0.73, "binding_that_remains_eV": 0.62, "spare_eV": 0.07, "gained_by_changes_of_spin_state_eV": 0.03, "drift_of_the_total_energy_%_of_the_kick": 0.4}, {"kick_eV": 7.603, "outcome": "Ga leaves", "after_fs": 192, "steps_calculated": 68, "highest_rise_Å": 5.24, "kinetic_energy_along_the_normal_eV": 1.28, "binding_that_remains_eV": 0.66, "spare_eV": 0.6, "gained_by_changes_of_spin_state_eV": 0.07, "drift_of_the_total_energy_%_of_the_kick": 0.2}, {"kick_eV": 9.368, "outcome": "Ga leaves", "after_fs": 148, "steps_calculated": 66, "highest_rise_Å": 5.12, "kinetic_energy_along_the_normal_eV": 2.73, "binding_that_remains_eV": 0.7, "spare_eV": 2.03, "gained_by_changes_of_spin_state_eV": 0.01, "drift_of_the_total_energy_%_of_the_kick": 0.1}], "the_slowest_flight_that_left": {"about": "In r²SCAN, after the kick of 7.027 eV. The rise, the kinetic energy and the pull are along the normal, for the centre of mass of the kicked atoms with any ligands that hung on them, less any that have broken away. Their moment is that within the PAW spheres, which hold only part of it.", "columns": ["fs", "rise_Å", "kinetic_energy_eV", "the_cell's_potential_energy_eV", "pull_back_eV_per_Å", "moment_μB"], "rows": [[13.35, 0.52, 5.24, 0.59, 1.87, 0.0], [26.7, 1.01, 4.15, 1.83, 2.5, 0.0], [44.28, 1.57, 3.36, 2.65, 0.63, 0.04], [60.37, 2.05, 3.02, 3.03, 0.85, 0.01], [77.48, 2.52, 2.57, 3.51, 0.98, 0.01], [99.28, 3.07, 2.04, 4.04, 0.93, 0.0], [119.77, 3.53, 1.63, 4.43, 0.84, 0.0], [145.83, 4.05, 1.23, 4.85, 0.72, 0.0], [173.98, 4.53, 0.96, 5.14, 0.42, 0.11], [207.86, 5.06, 0.79, 5.28, 0.27, 0.14]], "hardest_pull_eV_per_Å": 2.5, "at_a_rise_of_Å": 1.01, "as_Ga_comes_clear": {"angle_from_the_normal_deg": 46, "kinetic_energy_of_its_sideways_motion_eV": 0.79, "kinetic_energy_of_the_slab_eV": 0.24, "largest_move_of_an_atom_of_the_slab_Å": 0.73}}, "least_energy_of_a_particle_that_could_give_the_kick": {"about": "By the kinematics of one elastic head-on collision, from the r²SCAN threshold. They hold only for one direct hit from behind the atom, as by an electron that has crossed a thin foil, and aren't thresholds for a plasma's ions.", "an_ion_eV": {"He": 33.7, "Ne": 9.95, "Ar": 7.48, "Kr": 6.98, "Xe": 7.64}, "an_electron_keV": 186.0}, "tests_of_the_method": {"The frozen removal energy in r²SCAN on a Γ-centred 3×3 mesh": {"eV": 5.84, "difference_eV": -0.01, "difference_%": -0.2}}, "structure": {"about": "In Å, with atoms counted from 0.", "cell": [[10.16, 0.0, 0.0], [-0.061, 14.347, 0.0], [0.0, 0.0, 23.0]], "symbols": ["As", "As", "As", "In", "In", "In", "Ga", "Ga", "Ga", "As", "As", "As", "As", "As", "As", "In", "In", "In", "Ga", "Ga", "Ga", "As", "As", "As", "As", "As", "As", "In", "In", "In", "Ga", "Ga", "Ga", "As", "As", "As", "As", "As", "As", "In", "In", "In", "Ga", "Ga", "Ga", "As", "As", "As", "As", "As", "As", "In", "In", "In", "Ga", "Ga", "Ga", "As", "As", "As"], "positions": [[9.29, 2.441, 2.0], [2.495, 7.223, 2.001], [5.863, 12.005, 2.002], [0.324, 0.246, 2.726], [3.692, 5.027, 2.726], [7.057, 9.808, 2.729], [7.025, 2.679, 2.833], [0.23, 7.46, 2.834], [3.598, 12.243, 2.835], [6.235, 4.884, 2.186], [9.6, 9.665, 2.185], [2.868, 0.101, 2.187], [9.26, 5.927, 4.338], [2.467, 10.711, 4.339], [5.894, 1.146, 4.337], [0.028, 3.471, 4.278], [3.393, 8.253, 4.278], [6.761, 13.036, 4.279], [6.785, 5.884, 4.382], [-0.008, 10.668, 4.379], [3.418, 1.102, 4.382], [6.013, 8.226, 4.495], [9.381, 13.01, 4.493], [2.648, 3.445, 4.492], [9.305, 9.553, 6.452], [2.503, 14.337, 6.452], [5.932, 4.77, 6.451], [0.051, 7.089, 6.49], [3.41, 11.871, 6.498], [6.849, 2.306, 6.493], [6.819, 9.469, 6.491], [0.017, 14.256, 6.494], [3.444, 4.689, 6.494], [6.042, 11.833, 6.543], [9.476, 2.279, 6.552], [2.679, 7.056, 6.544], [9.275, 13.09, 8.499], [2.54, 3.534, 8.503], [5.911, 8.31, 8.497], [0.023, 10.635, 8.724], [3.441, 1.072, 8.718], [6.807, 5.849, 8.721], [6.809, 13.014, 8.605], [0.075, 3.463, 8.622], [3.443, 8.238, 8.606], [6.069, 1.013, 8.644], [9.434, 5.804, 8.645], [2.649, 10.587, 8.657], [9.468, 2.603, 10.817], [2.673, 7.394, 10.807], [6.052, 12.172, 10.811], [0.3, 0.252, 10.285], [3.669, 5.047, 10.286], [7.033, 9.819, 10.286], [7.123, 2.589, 10.164], [0.329, 7.381, 10.158], [3.701, 12.165, 10.181], [6.142, 4.646, 10.998], [9.509, 9.432, 11.0], [2.715, 14.224, 11.0]], "held_atoms": [0, 1, 2, 3, 4, 5, 6, 7, 8, 9, 10, 11, 12, 13, 14, 15, 16, 17, 18, 19, 20, 21, 22, 23], "kicked_atoms": [54], "direction_of_the_kick": [-0.016, -0.422, 0.906], "moves_of_over_0.2_Å_by_the_end_of_the_trial_at_7.027_eV": {"In 29": [-0.12, -0.18, 0.24], "In 40": [0.32, -0.02, 0.03], "Ga 42": [-0.06, 0.27, 0.12], "As 45": [0.25, 0.35, 0.59], "As 48": [-0.05, -0.2, -0.03], "Ga 54": [-0.55, -3.27, 5.31], "As 57": [-0.16, -0.42, -0.14]}}, "run_times": ["r²SCAN relaxation in VASP (60 atoms): 1,034 s on 32 vCPUs (AMD EPYC).", "single point in VASP (r²SCAN), 8 runs (59 to 60 atoms): 151 to 2,537 s each on 32 vCPUs (AMD EPYC, Intel Xeon).", "single points of a free atom or molecule in VASP, in several spin states (r²SCAN) (1 atoms): 47 s on 16 vCPUs (AMD EPYC).", "a leg of a r²SCAN trajectory in VASP, 19 runs (60 atoms): 2,147 to 9,544 s each on 32 vCPUs (AMD EPYC, Intel Xeon).", "single points in VASP (r²SCAN, r²SCAN+rVV10, PBEsol, RPBE), 2 runs (59 to 60 atoms): 332 to 1,789 s each on 32 vCPUs (AMD EPYC).", "single points of a free atom or molecule in VASP, in several spin states (r²SCAN, r²SCAN+rVV10, PBEsol, RPBE) (1 atoms): 77 s on 16 vCPUs (AMD EPYC).", "r²SCAN single point in VASP, with Bader's charges by critic2 (60 atoms): 187 s on 32 vCPUs (AMD EPYC).", "single points in VASP (r²SCAN, HSE06), 2 runs (59 to 60 atoms): 4,083 to 5,589 s each on 32 vCPUs (AMD EPYC, Intel Xeon).", "single points of a free atom or molecule in VASP, in several spin states (r²SCAN, HSE06) (1 atoms): 73 s on 16 vCPUs (AMD EPYC)."]}